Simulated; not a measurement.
{"material": "amorphous Si₀.₇Al₀.₃O₁.₈₅ on monolayer MoTe₂", "family": "amorphous insulators on monolayer channels", "design": {"channel": "MoTe2", "host": "Si", "guest": "Al", "share": 0.3, "nitrogen": 0}, "what": "one periodic stack of amorphous Si₀.₇Al₀.₃O₁.₈₅ and monolayer MoTe₂, with two interfaces", "formula": "Al16Mo12H8O104Si38Te24", "method": "A stack is periodic, with one perfect trigonal prismatic sheet of 12 formula units between the two faces of a film of the insulator. The film was melted and quenched alone by the learned potential PET-MAD, with every mass set to 25 u, and four hydrogens on each face, which extra anions balance (two H₂O in an oxide). Restraints kept it within 21 Å, the anions apart, and each hydrogen on an anion near its face. That potential, with D3's dispersion, laid the sheet on the film and set the stack's height. Then r²SCAN+rVV10 relaxed its atoms for up to about eight steps at Γ, and r²SCAN at one other k-point lined up the sheet and the film's middle by the potentials at their atoms. The insulator's edges are medians over 6 cells of the glass alone, which PET-MAD quenched and r²SCAN relaxed. They are from PBE0 with 1/ε∞ of exact exchange, in one snapshot of PET-MAD's zero-point and 300 K vibrations. The sheet is cut from the 2H crystal, as r²SCAN+rVV10 relaxes that. Its edges are the free sheet's in HSE06, each moved as spin–orbit coupling moves r²SCAN's. The code is our DFT code, but for the crystal, the spin–orbit shifts and the glass's ε∞, which are VASP's.", "check_against_measurements": {"summary": "This method failed its check, against 20 barriers for holes by photoemission on MoS₂ and WS₂ of one or more layers. A change of insulator was 1.31 eV off (root mean square), where 0.5 was allowed and predicting no change gives 1.28. The values were 1.0 eV off, and the worst, one each of TiO₂ and ZnO, 2.5 eV. Three changes of channel on silica were 0.95 eV off, against 0.57. Six conduction edges by internal photoemission were from 0.4 eV too low to 1.4 eV too high. These figures are from before hydrogen was tethered to the anions in the melt. The channel's gap, which the barrier for electrons subtracts, is unchecked, as are the density, the permittivity and the bonds.", "properties": {}}, "caveats": ["The barriers rest on the dipoles of the film's faces, which the potential and the assumed amount of hydrogen set, and the standard errors leave that out. The potential feels no long-range field, and nothing keeps a film unpolarised. So a stack's barriers are for the film's middle, between faces whose own can differ by 2 eV. An insulator that is grown on a sheet may meet it quite differently, and its screening of the sheet's gap isn't included.", "A stack has a gap if r²SCAN gives it over 0.3 eV at its one k-point. The others are averaged in, and the mean is unsound if they are the majority.", "By our own rule, a cell is partly crystallised if its cations' strongest Bragg peak is over half a perfect crystal's. Glassy ones have 0.15 to 0.4 of it, and some lie between.", "The hybrid's gaps of these glasses can miss those of real films by about 2 eV either way. Silica's is 9.9 eV against a measured 8.9 (Afanas'ev and Stesmans, 2000).", "The quick quench leaves defects in some films, such as molecules of water, or silicon with under four anions."], "against_photoemission": "This very pair wasn't compared. In the check's SiO₂ on multilayer MoTe₂, the insulator's conduction edge over the channel's valence edge is 0.28 eV below one group's measured value. This design may miss by another amount.", "this_stack": {"electron_barrier_ev": 2.533, "hole_barrier_ev": 5.03, "r2scan_gap_at_one_k_point_ev": 1.526}, "mean_of_all_stacks": {"electron_barrier_ev": 2.535, "hole_barrier_ev": 5.03, "percent_with_a_gap": 100.0}, "partly_crystallised": false, "strongest_bragg_peak_of_the_cations": 0.152, "closest_pair_across_without_hydrogen": {"atoms": "Te–Al", "angstrom": 2.74}, "hydrogens_on_no_anion": 0, "oxygens_with_two_or_more_hydrogens": 1, "silicons_with_under_four_anions": 0, "quench_ps": 14.1, "structure_from_learned_potential": {"lattice_angstrom": [[12.271, 0.0, 0.0], [-6.135, 10.627, 0.0], [0.0, 0.0, 28.164]], "sites_fractional": [["Mo", 0.1468, 0.6635, 0.0637], ["Te", 0.8146, 0.3315, 0.9983], ["Te", 0.8149, 0.3333, 0.1259], ["Mo", 0.3139, 0.9976, 0.0631], ["Te", 0.9828, 0.6643, 0.9982], ["Te", 0.9799, 0.6666, 0.126], ["Mo", 0.1469, 0.1626, 0.0618], ["Te", 0.8081, 0.8302, 0.9999], ["Te", 0.8132, 0.8299, 0.1233], ["Mo", 0.3137, 0.4972, 0.0624], ["Te", 0.9818, 0.1662, 0.9982], ["Te", 0.9814, 0.1638, 0.126], ["Mo", 0.4825, 0.8313, 0.063], ["Te", 0.1471, 0.4977, 0.9991], ["Te", 0.1479, 0.4968, 0.1269], ["Mo", 0.4812, 0.3312, 0.0621], ["Te", 0.1502, 0.9978, 0.9976], ["Te", 0.1459, 0.9961, 0.1261], ["Mo", 0.642, 0.6596, 0.0613], ["Te", 0.3141, 0.3304, 0.9983], ["Te", 0.3133, 0.3288, 0.1255], ["Mo", 0.8143, 0.0015, 0.062], ["Te", 0.4776, 0.6631, 0.9979], ["Te", 0.4811, 0.6643, 0.1256], ["Mo", 0.648, 0.1657, 0.0627], ["Te", 0.3141, 0.8285, 0.0011], ["Te", 0.315, 0.8313, 0.127], ["Mo", 0.8141, 0.4992, 0.0619], ["Te", 0.4806, 0.1633, 0.9988], ["Te", 0.4809, 0.1653, 0.1264], ["Mo", 0.9831, 0.832, 0.0609], ["Te", 0.6464, 0.4956, 0.9975], ["Te", 0.6466, 0.498, 0.126], ["Mo", 0.9813, 0.3312, 0.0626], ["Te", 0.6463, 0.9991, 0.9987], ["Te", 0.6488, 0.9992, 0.1265], ["O", 0.3996, 0.0782, 0.6127], ["Si", 0.1157, 0.8583, 0.6989], ["O", 0.4362, 0.5138, 0.2177], ["Si", 0.7151, 0.5507, 0.3099], ["O", 0.4251, 0.6428, 0.4849], ["O", 0.2564, 0.9215, 0.4423], ["O", 0.6306, 0.5175, 0.3576], ["Si", 0.3046, 0.2846, 0.3386], ["O", 0.4809, 0.4389, 0.7199], ["O", 0.0742, 0.7222, 0.824], ["Si", 0.6173, 0.019, 0.5303], ["Si", 0.1297, 0.8708, 0.8076], ["O", 0.2677, 0.951, 0.5356], ["O", 0.0781, 0.1442, 0.651], ["O", 0.3292, 0.4761, 0.67], ["O", 0.0094, 0.3066, 0.6463], ["Si", 0.3291, 0.0813, 0.5649], ["Al", 0.7657, 0.3845, 0.3616], ["Si", 0.2644, 0.4918, 0.7181], ["O", 0.3715, 0.7804, 0.7536], ["Si", 0.7041, 0.0745, 0.6321], ["O", 0.2465, 0.352, 0.3699], ["Al", 0.7624, 0.0374, 0.7302], ["Si", 0.5259, 0.2615, 0.852], ["O", 0.9131, 0.417, 0.7026], ["O", 0.9508, 0.0621, 0.4731], ["Si", 0.6167, 0.6455, 0.6059], ["O", 0.7678, 0.7042, 0.601], ["O", 0.2066, 0.5834, 0.7062], ["O", 0.9939, 0.9218, 0.6116], ["O", 0.7938, 0.4807, 0.3129], ["Al", 0.9769, 0.1708, 0.6095], ["Si", 0.0892, 0.0201, 0.3458], ["Al", 0.0599, 0.2389, 0.6957], ["Si", 0.2655, 0.9287, 0.385], ["O", 0.9082, 0.1775, 0.4028], ["O", 0.3586, 0.2725, 0.6554], ["O", 0.2737, 0.809, 0.3645], ["Al", 0.928, 0.7585, 0.6181], ["O", 0.7553, 0.2213, 0.6481], ["O", 0.7051, 0.2329, 0.7534], ["O", 0.6177, 0.2532, 0.3625], ["O", 0.5954, 0.6458, 0.5464], ["O", 0.6777, 0.4103, 0.7387], ["O", 0.1971, 0.8389, 0.241], ["Si", 0.9393, 0.6013, 0.8378], ["O", 0.8584, 0.2479, 0.8548], ["O", 0.395, 0.7776, 0.6625], ["O", 0.7218, 0.6664, 0.721], ["O", 0.8967, 0.1875, 0.7155], ["Si", 0.7289, 0.6828, 0.8343], ["O", 0.2148, 0.8093, 0.6973], ["O", 0.7629, 0.0837, 0.515], ["O", 0.0826, 0.407, 0.4259], ["O", 0.3694, 0.3698, 0.2918], ["Al", 0.6019, 0.9256, 0.8336], ["Si", 0.7268, 0.7902, 0.4177], ["Al", 0.3764, 0.1418, 0.6632], ["O", 0.9434, 0.9647, 0.9053], ["Si", 0.2236, 0.8491, 0.4929], ["O", 0.8101, 0.9264, 0.7188], ["O", 0.4441, 0.823, 0.4267], ["Si", 0.4817, 0.1976, 0.3846], ["O", 0.2941, 0.7667, 0.499], ["O", 0.8268, 0.9255, 0.5464], ["O", 0.4972, 0.6201, 0.3025], ["Al", 0.6241, 0.5186, 0.7443], ["Si", 0.9354, 0.3189, 0.4137], ["O", 0.7223, 0.0255, 0.7908], ["O", 0.3658, 0.564, 0.7619], ["Si", 0.93, 0.0644, 0.4173], ["O", 0.7273, 0.969, 0.8761], ["Si", 0.5727, 0.75, 0.3319], ["O", 0.4807, 0.8096, 0.3349], ["Si", 0.9487, 0.665, 0.5232], ["O", 0.4217, 0.1292, 0.876], ["O", 0.0946, 0.8818, 0.7535], ["Al", 0.8158, 0.3973, 0.7494], ["Si", 0.5506, 0.6316, 0.4888], ["O", 0.4239, 0.198, 0.5314], ["O", 0.5339, 0.5061, 0.6277], ["Si", 0.7954, 0.4093, 0.4734], ["O", 0.5144, 0.7651, 0.8208], ["Si", 0.0408, 0.0399, 0.8624], ["Al", 0.2133, 0.4586, 0.3927], ["O", 0.0765, 0.7537, 0.494], ["O", 0.2948, 0.8976, 0.9017], ["O", 0.8839, 0.4741, 0.8023], ["Al", 0.8272, 0.3668, 0.8605], ["O", 0.9941, 0.1759, 0.5509], ["O", 0.8032, 0.935, 0.4038], ["O", 0.9659, 0.943, 0.3129], ["Si", 0.1178, 0.0409, 0.6277], ["O", 0.7585, 0.4575, 0.4233], ["O", 0.6665, 0.335, 0.5043], ["Al", 0.7827, 0.8781, 0.9045], ["O", 0.5973, 0.7269, 0.3868], ["O", 0.3945, 0.0513, 0.3694], ["Al", 0.5476, 0.819, 0.671], ["Si", 0.7266, 0.7904, 0.7407], ["O", 0.1958, 0.1464, 0.3197], ["Si", 0.4233, 0.7769, 0.4813], ["O", 0.9745, 0.0957, 0.8287], ["Si", 0.45, 0.7139, 0.7708], ["O", 0.4797, 0.3652, 0.8644], ["O", 0.6417, 0.9885, 0.6819], ["O", 0.9761, 0.6829, 0.5793], ["O", 0.7081, 0.8435, 0.3074], ["O", 0.9262, 0.521, 0.8849], ["Si", 0.4804, 0.5011, 0.2717], ["O", 0.5024, 0.9812, 0.8456], ["O", 0.1464, 0.9304, 0.3605], ["O", 0.898, 0.5223, 0.5049], ["O", 0.5935, 0.7479, 0.631], ["O", 0.407, 0.2693, 0.3689], ["O", 0.794, 0.7097, 0.4128], ["O", 0.8483, 0.3174, 0.4583], ["O", 0.6095, 0.5524, 0.8085], ["Al", 0.8408, 0.1069, 0.8383], ["O", 0.2154, 0.1049, 0.5848], ["O", 0.0671, 0.9342, 0.8387], ["Al", 0.7709, 0.7723, 0.5337], ["O", 0.8458, 0.7032, 0.5087], ["O", 0.6138, 0.5072, 0.2655], ["O", 0.7052, 0.7226, 0.8853], ["O", 0.2814, 0.9445, 0.8128], ["O", 0.5073, 0.2376, 0.7952], ["O", 0.4872, 0.2052, 0.4422], ["O", 0.0488, 0.0666, 0.3926], ["O", 0.1914, 0.0073, 0.6723], ["O", 0.8416, 0.6529, 0.8342], ["O", 0.8264, 0.0636, 0.6254], ["O", 0.1603, 0.3509, 0.7337], ["O", 0.177, 0.1545, 0.8811], ["Si", 0.5817, 0.2479, 0.7468], ["Si", 0.2916, 0.7371, 0.703], ["Si", 0.5325, 0.2086, 0.4954], ["Si", 0.3784, 0.9862, 0.8575], ["Si", 0.8824, 0.06, 0.5217], ["O", 0.4843, 0.1677, 0.707], ["Al", 0.6804, 0.5489, 0.416], ["Si", 0.4255, 0.4196, 0.667], ["O", 0.6082, 0.0246, 0.5889], ["O", 0.8121, 0.7011, 0.3016], ["O", 0.5378, 0.8728, 0.5154], ["O", 0.895, 0.3672, 0.3682], ["Si", 0.887, 0.2923, 0.6767], ["O", 0.5502, 0.0882, 0.5063], ["O", 0.5632, 0.5285, 0.4593], ["O", 0.7527, 0.794, 0.7975], ["O", 0.8479, 0.871, 0.2337], ["Si", 0.3732, 0.7622, 0.3763], ["O", 0.6766, 0.7709, 0.4748], ["O", 0.3015, 0.6123, 0.3797], ["O", 0.986, 0.7633, 0.6752], ["Si", 0.8334, 0.8385, 0.2906], ["O", 0.669, 0.3217, 0.8675], ["O", 0.5746, 0.7678, 0.7315], ["H", 0.7676, 0.8407, 0.2186], ["H", 0.1281, 0.8199, 0.262], ["H", 0.2636, 0.8498, 0.262], ["H", 0.3502, 0.4946, 0.2162], ["H", 0.5506, 0.48, 0.8304], ["H", 0.2401, 0.8099, 0.8946], ["H", 0.233, 0.1262, 0.8924], ["H", 0.3891, 0.3299, 0.8649]]}, "structure_after_r2scan": {"lattice_angstrom": [[12.271, 0.0, 0.0], [-6.135, 10.627, 0.0], [0.0, 0.0, 28.164]], "sites_fractional": [["Mo", 0.074, 0.6676, 0.065], ["Te", 0.7603, 0.3523, 0.0047], ["Te", 0.7613, 0.3546, 0.1207], ["Mo", 0.2604, 0.037, 0.0664], ["Te", 0.9286, 0.6861, 0.9961], ["Te", 0.9233, 0.6856, 0.1307], ["Mo", 0.0746, 0.1676, 0.0635], ["Te", 0.7579, 0.8526, 0.0058], ["Te", 0.757, 0.852, 0.1186], ["Mo", 0.2594, 0.5358, 0.0636], ["Te", 0.9284, 0.187, 0.9956], ["Te", 0.9238, 0.1845, 0.1298], ["Mo", 0.4422, 0.8524, 0.0636], ["Te", 0.0934, 0.5211, 0.997], ["Te", 0.0921, 0.5172, 0.1308], ["Mo", 0.4426, 0.3537, 0.0639], ["Te", 0.0991, 0.0205, 0.9983], ["Te", 0.0899, 0.0175, 0.1316], ["Mo", 0.5729, 0.6672, 0.0616], ["Te", 0.2587, 0.3521, 0.0057], ["Te", 0.2574, 0.3509, 0.1209], ["Mo", 0.7586, 0.0378, 0.0617], ["Te", 0.4223, 0.686, 0.9958], ["Te", 0.4269, 0.686, 0.13], ["Mo", 0.5772, 0.1712, 0.0634], ["Te", 0.2558, 0.8521, 0.0092], ["Te", 0.2594, 0.8511, 0.1236], ["Mo", 0.76, 0.5365, 0.062], ["Te", 0.4239, 0.1854, 0.9981], ["Te", 0.4298, 0.1896, 0.1316], ["Mo", 0.944, 0.8523, 0.0629], ["Te", 0.5908, 0.5158, 0.9956], ["Te", 0.5957, 0.5221, 0.1292], ["Mo", 0.9433, 0.3521, 0.0628], ["Te", 0.5891, 0.0201, 0.996], ["Te", 0.5935, 0.0202, 0.1296], ["O", 0.4158, 0.0777, 0.6113], ["Si", 0.1318, 0.8557, 0.6983], ["O", 0.4329, 0.5086, 0.2191], ["Si", 0.7278, 0.5491, 0.3065], ["O", 0.4434, 0.6439, 0.4842], ["O", 0.273, 0.9198, 0.442], ["O", 0.6452, 0.5158, 0.3548], ["Si", 0.3182, 0.2797, 0.3379], ["O", 0.4971, 0.4369, 0.719], ["O", 0.0801, 0.7154, 0.8232], ["Si", 0.6348, 0.0186, 0.5314], ["Si", 0.1362, 0.8642, 0.8081], ["O", 0.2806, 0.9497, 0.535], ["O", 0.0936, 0.1409, 0.6508], ["O", 0.3472, 0.4756, 0.6688], ["O", 0.0243, 0.3033, 0.6473], ["Si", 0.3444, 0.0808, 0.5637], ["Al", 0.7743, 0.381, 0.3585], ["Si", 0.2806, 0.4896, 0.7168], ["O", 0.385, 0.7765, 0.7529], ["Si", 0.7211, 0.0702, 0.6329], ["O", 0.2581, 0.3507, 0.366], ["Al", 0.7785, 0.0329, 0.7317], ["Si", 0.5352, 0.2546, 0.8518], ["O", 0.9266, 0.4117, 0.7043], ["O", 0.9654, 0.0678, 0.4716], ["Si", 0.634, 0.6436, 0.6048], ["O", 0.785, 0.7035, 0.5998], ["O", 0.2219, 0.5803, 0.7046], ["O", 0.0112, 0.9193, 0.61], ["O", 0.803, 0.4747, 0.3089], ["Al", 0.9939, 0.1707, 0.6093], ["Si", 0.1021, 0.0156, 0.3453], ["Al", 0.0746, 0.2341, 0.696], ["Si", 0.2779, 0.9246, 0.3844], ["O", 0.9191, 0.1748, 0.3998], ["O", 0.3753, 0.2712, 0.6544], ["O", 0.2874, 0.8052, 0.3643], ["Al", 0.9445, 0.7561, 0.6169], ["O", 0.7705, 0.2166, 0.6489], ["O", 0.7178, 0.2276, 0.7536], ["O", 0.626, 0.2511, 0.3595], ["O", 0.6133, 0.6454, 0.5451], ["O", 0.6897, 0.4049, 0.7397], ["O", 0.125, 0.7894, 0.253], ["Si", 0.9468, 0.5961, 0.8395], ["O", 0.867, 0.2434, 0.8559], ["O", 0.4125, 0.7754, 0.6622], ["O", 0.737, 0.6624, 0.7225], ["O", 0.9123, 0.183, 0.7162], ["Si", 0.7364, 0.678, 0.837], ["O", 0.2308, 0.8068, 0.6959], ["O", 0.7812, 0.0891, 0.5166], ["O", 0.0936, 0.4054, 0.4215], ["O", 0.3898, 0.3615, 0.2913], ["Al", 0.613, 0.9217, 0.8334], ["Si", 0.7426, 0.7881, 0.416], ["Al", 0.3929, 0.1404, 0.6621], ["O", 0.9424, 0.9507, 0.9058], ["Si", 0.2412, 0.8478, 0.4924], ["O", 0.8262, 0.9221, 0.7204], ["O", 0.462, 0.8242, 0.4259], ["Si", 0.4921, 0.1928, 0.3837], ["O", 0.3159, 0.77, 0.4996], ["O", 0.8429, 0.9266, 0.5447], ["O", 0.5071, 0.6147, 0.3023], ["Al", 0.6377, 0.5147, 0.7457], ["Si", 0.946, 0.3162, 0.4101], ["O", 0.736, 0.0207, 0.7915], ["O", 0.3804, 0.5611, 0.7608], ["Si", 0.9442, 0.0644, 0.4155], ["O", 0.733, 0.9652, 0.8775], ["Si", 0.5861, 0.7457, 0.3304], ["O", 0.4962, 0.8076, 0.3343], ["Si", 0.9652, 0.6634, 0.522], ["O", 0.4344, 0.1228, 0.8763], ["O", 0.1107, 0.8789, 0.7529], ["Al", 0.8278, 0.392, 0.7508], ["Si", 0.5677, 0.6305, 0.4876], ["O", 0.4377, 0.1973, 0.5298], ["O", 0.5517, 0.5039, 0.6265], ["Si", 0.8078, 0.4071, 0.4707], ["O", 0.5261, 0.7608, 0.8208], ["Si", 0.0421, 0.0268, 0.8638], ["Al", 0.2259, 0.4566, 0.3895], ["O", 0.0953, 0.7475, 0.4937], ["O", 0.3286, 0.8902, 0.9035], ["O", 0.8923, 0.4706, 0.8034], ["Al", 0.8369, 0.3625, 0.8623], ["O", 0.0128, 0.1754, 0.5509], ["O", 0.8184, 0.9333, 0.403], ["O", 0.9772, 0.9399, 0.3133], ["Si", 0.1339, 0.0385, 0.6271], ["O", 0.7697, 0.4537, 0.4207], ["O", 0.6804, 0.3329, 0.5024], ["Al", 0.7812, 0.8708, 0.909], ["O", 0.6127, 0.7239, 0.3856], ["O", 0.4048, 0.0477, 0.3676], ["Al", 0.5644, 0.815, 0.671], ["Si", 0.7412, 0.786, 0.7423], ["O", 0.2109, 0.1408, 0.3191], ["Si", 0.4435, 0.7788, 0.4805], ["O", 0.9819, 0.0894, 0.8303], ["Si", 0.4637, 0.7106, 0.7706], ["O", 0.4879, 0.3578, 0.8632], ["O", 0.6601, 0.9841, 0.6825], ["O", 0.9896, 0.6767, 0.5784], ["O", 0.7209, 0.8358, 0.305], ["O", 0.9365, 0.5163, 0.8862], ["Si", 0.4898, 0.4974, 0.2702], ["O", 0.5156, 0.982, 0.8391], ["O", 0.1564, 0.9247, 0.3618], ["O", 0.9089, 0.5206, 0.5026], ["O", 0.6102, 0.7448, 0.6305], ["O", 0.4151, 0.2653, 0.3723], ["O", 0.809, 0.7067, 0.4112], ["O", 0.8618, 0.3163, 0.4556], ["O", 0.6198, 0.5473, 0.8094], ["Al", 0.8494, 0.1014, 0.8409], ["O", 0.2314, 0.1047, 0.5844], ["O", 0.0658, 0.9219, 0.8377], ["Al", 0.788, 0.7736, 0.532], ["O", 0.8687, 0.7101, 0.5078], ["O", 0.6269, 0.5109, 0.2624], ["O", 0.7064, 0.7164, 0.8871], ["O", 0.2863, 0.9382, 0.8164], ["O", 0.5168, 0.2301, 0.7947], ["O", 0.5036, 0.1951, 0.4411], ["O", 0.0639, 0.0668, 0.3917], ["O", 0.2072, 0.0048, 0.6716], ["O", 0.8488, 0.6476, 0.8381], ["O", 0.8442, 0.0614, 0.6251], ["O", 0.1778, 0.3482, 0.7324], ["O", 0.1797, 0.1392, 0.8824], ["Si", 0.5942, 0.2425, 0.7471], ["Si", 0.3072, 0.7341, 0.702], ["Si", 0.5469, 0.2051, 0.4948], ["Si", 0.3927, 0.9805, 0.8577], ["Si", 0.8995, 0.0625, 0.5211], ["O", 0.4995, 0.1646, 0.706], ["Al", 0.6937, 0.5467, 0.4132], ["Si", 0.4429, 0.4184, 0.6661], ["O", 0.624, 0.0181, 0.59], ["O", 0.8301, 0.6985, 0.2991], ["O", 0.56, 0.8743, 0.5139], ["O", 0.9026, 0.3622, 0.365], ["Si", 0.9016, 0.2882, 0.6779], ["O", 0.5645, 0.0868, 0.5093], ["O", 0.58, 0.527, 0.4581], ["O", 0.7636, 0.7884, 0.7991], ["O", 0.8709, 0.8718, 0.232], ["Si", 0.3895, 0.7613, 0.3758], ["O", 0.694, 0.7689, 0.4734], ["O", 0.3184, 0.6114, 0.3805], ["O", 0.0025, 0.7616, 0.674], ["Si", 0.8488, 0.8357, 0.2881], ["O", 0.6788, 0.3186, 0.8666], ["O", 0.5896, 0.7644, 0.7316], ["H", 0.797, 0.8412, 0.2124], ["H", 0.0447, 0.7417, 0.2686], ["H", 0.1843, 0.7953, 0.2767], ["H", 0.3549, 0.4347, 0.2105], ["H", 0.5591, 0.4738, 0.8308], ["H", 0.2625, 0.8051, 0.8988], ["H", 0.2325, 0.1119, 0.8975], ["H", 0.3979, 0.3238, 0.8655]]}, "definitions": "The barrier for holes is the channel's valence edge less the insulator's, and that for electrons is the insulator's conduction edge less the channel's. By our own rule, the glass's valence edge passes over one filled level for every 20 anions, which in oxides usually puts it 0.2 to 0.7 eV under the highest, and with nitrogen can put it further. Its conduction edge passes over up to as many empty levels that are spread over fewer than ten atoms.", "run_times": ["r²SCAN and HSE06 on the channel in our DFT code, 2 runs (3 to 12 atoms): 17 to 235 s each on 16 vCPUs (AMD EPYC, Intel Xeon).", "melt, quench and vibrations of the glass with PET-MAD, 6 runs (114 atoms): 998 to 3,211 s each on 4 vCPUs (AMD EPYC, Intel Xeon).", "r²SCAN relaxation of the glass in our DFT code, 6 runs (114 atoms): 89 to 119 s each on 16 vCPUs (AMD EPYC).", "levels of the glass in our DFT code, once with HSE06 and twice with dielectric-dependent PBE0, 6 runs (114 atoms): 182 to 553 s each on 16 vCPUs (AMD EPYC).", "melt and quench of the film with PET-MAD, 16 runs (166 atoms): 1,006 to 2,527 s each on 4 vCPUs (AMD EPYC, Intel Xeon).", "relaxation of the sheet on the film with PET-MAD and D3, 16 runs (202 atoms): 273 to 831 s each on 4 vCPUs (AMD EPYC, Intel Xeon).", "r²SCAN+rVV10 relaxation of the stack in our DFT code, 16 runs (202 atoms): 99 to 163 s each on 16 vCPUs (AMD EPYC, Intel Xeon)."]}